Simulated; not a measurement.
{"formula": "K2YPuO4", "space_group": "P2/m", "property": "band gap", "method": {"name": "HSE06, without phonons or spin–orbit coupling", "program": "dft", "known_error": "We have no test on such magnets, and in our tests on four magnetic dioxides of actinides HSE06 missed the measured gap by 0.3 eV on average."}, "notes": ["Whether the gap is direct is judged in the zone of the magnetic cell, which is 4 times as large as the crystal's primitive cell and folds its bands.", "Spin–orbit coupling, which is left out, splits a partly filled f shell, and may change this gap markedly.", "The remaining notes are on the crystal's structure and ground state.", "A partly filled 5f shell has several states in r²SCAN, and a calculation can end in one that is up to 0.1 eV per atom above the lowest, with another gap and another ranking of the magnetic orders.", "r²SCAN puts the filled 5f levels of plutonium too high and the empty ones too low, so the real gap may be much wider than r²SCAN's, as it was by 1.5 to 2 eV in our tests of three dioxides.", "r²SCAN can choose the wrong magnetic order, or give one to a crystal that really has none."], "caution": "Some of these results are doubtful; see the notes after them.", "values": {"band_gap_eV": 2.66, "gap_type": "direct", "least_direct_gap_eV": 2.66, "band_gap_with_spin_orbit_eV": null}, "structure": {"cell": {"a": 6.14, "b": 3.509, "c": 6.527, "beta": 108.29}, "sites": [["K", "1a", 0, 0, 0], ["K", "1e", 0.5, 0.5, 0], ["Y", "1f", 0, 0.5, 0.5], ["Pu", "1g", 0.5, 0, 0.5], ["O", "2m", 0.2221, 0, 0.6877], ["O", "2n", 0.2612, 0.5, 0.3107]], "relaxed_in": "r²SCAN", "starting_structure": "a calculated one from the Alexandria database"}, "ground_state": {"method": "r²SCAN", "program": "dft", "energy_above_hull_meV_per_atom": 5, "band_gap_eV": 0.96, "band_gap_with_spin_orbit_eV": 0.84, "magnetic_order": "antiferromagnetic"}, "notes_on_the_results": {"notes": ["HSE06's state is the lower of two that were found with the d or f orbitals filled differently, by 88 meV per atom.", "HSE06 with spin–orbit coupling isn't set up here for magnets. The change that the coupling makes in r²SCAN would leave a gap of 2.55 eV, but what it does to this partly filled shell there needn't hold in HSE06.", "The remaining notes are on the crystal's structure and ground state.", "The ground state's moments on plutonium are the spins alone, without the orbital moments that spin–orbit coupling brings. The real moments on plutonium, and their order, may be quite different, or they may vanish.", "The ground state's band edges weren't searched for again with spin–orbit coupling, so its gap with that may be too wide."]}, "run_times": {"this_property": ["HSE06 single point with band energies (32 atoms, 18 k-points, bands at 4 k-points, spin-polarised): 15 min on 16 vCPUs (Intel Xeon).", "HSE06 single point with band energies (32 atoms, 18 k-points, bands at 4 k-points, spin-polarised): 8.4 min on 32 vCPUs (Intel Xeon).", "PBEsol+U single point, 6 runs (32 atoms, 9 k-points, spin-polarised): 32 s to 8.2 min each on 4 vCPUs (Intel Xeon), summing to 23 min.", "PBEsol+U search for the lowest filling of the orbitals (32 atoms, 9 k-points, spin-polarised, light settings): 6.2 min on 4 vCPUs (Intel Xeon).", "Together these used 10 vCPU-hours."]}}